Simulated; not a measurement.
{"material": "PtZn on SiGe(110)", "family": "metallic compounds on silicon and germanium", "design": {"semiconductor": "SiGe", "face": "(110)", "contact": "PtZn"}, "name": "PtZn on SiGe(110)", "semiconductor": "SiGe", "semiconductor_face": "(110)", "contact": "PtZn", "contact_structure": "relaxed from COD 1522602", "contact_space_group": "P4/mmm", "spin": "none, so any magnetic order is left out", "terminating_element": null, "segregated_element": null, "method": "Periodic cells of alternating semiconductor and contact, each with two interfaces and its own orientation of the contact, which takes the strain. The learned potential PET-MAD chose each cell's endings and arrangement. Our DFT code then relaxed all but the semiconductor's middle in r²SCAN (PAW, 480 eV). A barrier joins r²SCAN's Fermi level to the bulk's HSE06 band edges through the electrostatic potential in that middle, with spin–orbit coupling in the valence edge. It and the interface energy are means of the cell's two interfaces. The interface energy is against the bulk semiconductor and the strained contact, whose strain energy is the learned potential's, at the chemical potentials given, and against the pure element for any added atoms. A relaxation has settled once its forces are under 0.12 eV/Å and the next step promises under 0.03 eV, or once they are under 0.35 eV/Å and two steps have gained under 0.03 eV.", "check_against_measurements": {"summary": "This method failed its comparison with measurements on such contacts. Against published barriers of 12 compound contacts on Si and Ge, half of them sputtered nitrides and most with one reading, it was 0.30 eV off (root mean square). The difference between two contacts was 0.36 eV off, which is worse than the 0.26 eV of predicting none, and had the right sign in only 7 of 18 pairs that differ by 0.2 eV or more. Three of the nitrides, including the worst miss, had an amorphous layer at the interface, which the calculation lacks, but it fails without them too. SiGe and interface energies are unchecked. So these values are this method's, and aren't known to be a real contact's.", "properties": {}}, "notes": ["every interface is clean and at 0 K; the search lets the outer 3 to 4 Å of each crystal mix, which for a reactive metal can take up most or all of the contact, as that may be only 11 Å thick", "the search is short and can miss the lowest arrangement, and the barriers have no image lowering or band bending", "the k-mesh is shifted to leave out the zone's centre, so states at a band's very edge aren't sampled; a negative barrier means that the Fermi level lies in the band, and its size is rough", "VASP supplied the band edges' small steps from the k-mesh to the true extrema, and the spin–orbit shift", "SiGe is an ordered crystal, which stands for the alloy with equal parts"], "electron_barrier_eV": 0.72, "hole_barrier_eV": 0.32, "hse06_band_gap_eV": 1.03, "interface_energy_J_per_m2": 0.35, "values_are": "means over the cells", "cells_without_a_result": 0, "barrier_standard_error_eV": 0.1, "barrier_standard_error_is": "from the 0.14 eV by which such a contact's cells usually scatter", "chemical_potentials_against_the_elements_eV": {"Si": 0.01, "Ge": 0.01, "Pt": -0.63, "Zn": -0.63}, "cells": [{"contact_face": "(100)", "contact_strains_percent": [1.9, -4.3], "area_angstrom2": 87.0, "formula": "Ge56Pt45Si56Zn36", "electron_barrier_eV": 0.65, "hole_barrier_eV": 0.39, "interface_energy_J_per_m2": 0.35, "k_mesh": [4, 2, 1], "largest_force_eV_per_angstrom": 0.054, "relaxation_settled": true, "thickest_mixed_layer_angstrom": 1.2, "contact_atoms": 81, "contact_atoms_over_3.6_angstrom_from_the_semiconductors": 45, "structure_from_the_learned_potential": {"lattice_angstrom": [[3.921, 5.545, 0.0], [-11.762, 5.545, 0.0], [-4.615, 1.514, 40.797]], "species": ["Pt", "Pt", "Pt", "Pt", "Pt", "Pt", "Pt", "Pt", "Pt", "Zn", "Zn", "Zn", "Zn", "Zn", "Zn", "Zn", "Zn", "Zn", "Pt", "Pt", "Pt", "Pt", "Pt", "Pt", "Pt", "Pt", "Ge", "Si", "Ge", "Ge", "Pt", "Si", "Si", "Ge", "Si", "Si", "Ge", "Si", "Si", "Ge", "Ge", "Ge", "Si", "Ge", "Ge", "Ge", "Si", "Si", "Si", "Ge", "Si", "Si", "Si", "Si", "Ge", "Si", "Ge", "Ge", "Ge", "Si", "Si", "Si", "Si", "Ge", "Ge", "Ge", "Ge", "Si", "Si", "Si", "Si", "Ge", "Ge", "Ge", "Ge", "Si", "Si", "Si", "Si", "Ge", "Ge", "Ge", "Ge", "Si", "Si", "Si", "Si", "Ge", "Ge", "Ge", "Ge", "Si", "Si", "Si", "Si", "Ge", "Ge", "Ge", "Ge", "Si", "Si", "Si", "Si", "Ge", "Ge", "Ge", "Ge", "Si", "Si", "Si", "Si", "Ge", "Ge", "Ge", "Ge", "Si", "Ge", "Ge", "Ge", "Ge", "Si", "Si", "Si", "Si", "Ge", "Ge", "Ge", "Si", "Si", "Ge", "Si", "Ge", "Si", "Si", "Si", "Pt", "Ge", "Ge", "Si", "Ge", "Pt", "Pt", "Pt", "Pt", "Pt", "Pt", "Pt", "Pt", "Zn", "Zn", "Zn", "Zn", "Zn", "Zn", "Zn", "Zn", "Zn", "Pt", "Pt", "Pt", "Pt", "Pt", "Pt", "Pt", "Pt", "Pt", "Zn", "Zn", "Zn", "Zn", "Zn", "Zn", "Zn", "Zn", "Zn", "Pt", "Pt", "Pt", "Pt", "Pt", "Pt", "Pt", "Pt", "Pt", "Zn", "Zn", "Zn", "Zn", "Zn", "Zn", "Zn", "Zn", "Zn"], "cartesian_positions_angstrom": [[-7.203, 8.877, -18.488], [0.663, 5.491, -18.475], [-0.561, 1.185, -18.497], [-9.765, 7.806, -18.487], [-8.499, 4.554, -18.443], [-3.287, 7.095, -18.408], [-4.583, 2.854, -18.405], [-1.932, 4.209, -18.426], [-5.926, 5.779, -18.395], [2.69, 4.581, -17.237], [-2.5, 2.053, -17.058], [-5.311, 7.919, -17.034], [-10.399, 5.622, -17.082], [-3.964, 4.963, -16.977], [0.084, 3.311, -17.016], [-1.322, 6.322, -16.892], [-7.921, 6.736, -16.95], [-6.548, 3.586, -16.825], [-7.331, 9.036, -15.604], [-8.608, 4.474, -15.538], [-0.449, 1.127, -15.558], [0.811, 5.508, -15.496], [-1.897, 4.197, -15.413], [-4.383, 2.803, -15.383], [-3.528, 6.964, -15.279], [-6.086, 5.715, -15.233], [1.967, 3.344, -15.098], [-3.996, 4.863, -14.188], [-5.553, 7.947, -14.153], [-2.237, 2.005, -14.113], [-9.667, 6.812, -13.902], [-7.408, 10.724, -13.952], [-0.629, 5.204, -13.686], [-1.785, 7.265, -13.6], [-7.774, 5.501, -13.602], [-9.766, 8.139, -11.966], [-3.889, 4.26, -11.805], [-2.05, 2.714, -11.78], [-5.834, 8.425, -11.789], [-7.883, 9.694, -11.813], [-0.006, 3.979, -11.746], [-7.777, 4.228, -11.602], [-5.83, 2.891, -11.577], [-2.005, 1.31, -9.838], [-9.811, 6.95, -9.851], [-5.851, 6.982, -9.846], [-3.893, 5.6, -9.835], [-7.842, 11.08, -9.86], [-0.014, 5.441, -9.825], [-1.905, 6.92, -9.749], [-7.828, 5.627, -9.718], [-1.98, 2.736, -7.876], [-9.804, 8.309, -7.869], [-5.863, 8.35, -7.863], [-3.908, 4.172, -7.876], [-5.859, 2.777, -7.81], [-7.844, 9.711, -7.874], [-0.014, 4.118, -7.835], [-7.814, 4.18, -7.809], [-7.832, 5.56, -5.861], [-3.916, 5.545, -5.895], [-0.002, -0.004, -5.895], [-0.005, 5.529, -5.887], [-5.869, 6.945, -5.899], [-1.952, 6.926, -5.865], [-9.799, 6.932, -5.892], [-1.968, 1.377, -5.889], [-5.881, 8.317, -3.921], [-5.881, 2.772, -3.921], [1.96, 2.772, -3.921], [-1.96, 2.772, -3.921], [-7.841, 4.158, -3.921], [-3.921, 4.158, -3.921], [-7.841, 9.703, -3.921], [0.0, 4.158, -3.921], [-7.841, 5.545, -1.96], [-3.921, 5.545, -1.96], [0.0, 0.0, -1.96], [0.0, 5.545, -1.96], [-5.881, 6.931, -1.96], [-1.96, 6.931, -1.96], [-9.802, 6.931, -1.96], [-1.96, 1.386, -1.96], [-5.881, 8.317, 0.0], [-5.881, 2.772, 0.0], [1.96, 2.772, 0.0], [-1.96, 2.772, 0.0], [-7.841, 4.158, 0.0], [-3.921, 4.158, 0.0], [-7.841, 9.703, 0.0], [0.0, 4.158, 0.0], [-7.841, 5.545, 1.96], [-3.921, 5.545, 1.96], [0.0, 0.0, 1.96], [0.0, 5.545, 1.96], [-5.881, 6.931, 1.96], [-1.96, 6.931, 1.96], [-9.802, 6.931, 1.96], [-1.96, 1.386, 1.96], [-5.881, 8.317, 3.921], [-5.881, 2.772, 3.921], [1.96, 2.772, 3.921], [-1.96, 2.772, 3.921], [-7.841, 4.158, 3.921], [-3.921, 4.158, 3.921], [-7.841, 9.703, 3.921], [0.0, 4.158, 3.921], [-7.825, 5.55, 5.861], [-3.944, 5.514, 5.911], [0.002, 0.02, 5.888], [-0.012, 5.537, 5.9], [-5.876, 6.945, 5.906], [-1.978, 6.898, 5.867], [-9.79, 6.937, 5.86], [-1.971, 1.394, 5.9], [1.954, 2.849, 7.756], [-7.797, 4.133, 7.787], [-3.975, 4.08, 7.87], [-0.024, 4.18, 7.888], [-7.828, 9.741, 7.872], [-5.867, 8.363, 7.872], [-1.972, 2.76, 7.89], [-1.981, 8.206, 7.866], [-7.803, 5.646, 9.611], [-9.753, 6.976, 9.624], [-1.98, 6.749, 9.791], [-2.015, 1.379, 9.846], [-4.021, 5.478, 9.82], [-11.739, 5.64, 9.81], [-5.864, 7.018, 9.84], [0.024, 5.365, 10.009], [-7.689, 4.496, 11.647], [-9.751, 8.235, 11.625], [-2.612, 7.98, 11.728], [-1.528, 2.411, 11.988], [0.144, 4.032, 11.948], [-4.214, 4.779, 12.159], [-7.561, 10.694, 12.17], [-5.976, 7.629, 12.218], [-0.065, 6.095, 13.158], [-8.075, 8.458, 13.258], [-5.531, 9.735, 13.304], [-6.351, 5.575, 13.423], [-3.874, 6.978, 13.46], [-5.108, 2.733, 13.547], [-2.448, 3.867, 13.603], [-10.611, 7.219, 13.552], [-1.504, 0.694, 13.617], [-8.532, 6.341, 14.842], [1.823, 3.936, 14.956], [-1.928, 6.061, 15.075], [-7.228, 3.555, 14.945], [-0.647, 2.8, 15.117], [-5.941, 7.739, 15.011], [-7.314, 10.67, 15.046], [-4.49, 4.819, 15.115], [-3.239, 1.776, 15.281], [-7.926, 8.541, 16.403], [-3.924, 6.982, 16.479], [-6.565, 5.639, 16.45], [-9.196, 4.334, 16.44], [-10.496, 7.291, 16.456], [-2.57, 3.916, 16.543], [-0.021, 4.987, 16.516], [-5.25, 2.699, 16.533], [-1.375, 0.51, 16.508], [-1.952, 6.043, 17.994], [-7.21, 3.553, 17.97], [1.887, 3.916, 17.935], [-3.288, 1.624, 17.996], [-4.564, 4.821, 17.983], [-5.931, 7.786, 17.927], [-11.175, 5.169, 17.931], [-0.69, 2.732, 17.948], [-8.543, 6.466, 17.926], [-5.23, 2.644, 19.434], [-6.566, 5.688, 19.419], [-1.353, 0.55, 19.409], [-2.618, 3.791, 19.404], [-3.945, 6.975, 19.416], [-9.197, 4.374, 19.417], [-10.507, 7.322, 19.41], [-0.034, 4.926, 19.424], [-7.902, 8.605, 19.406], [-1.965, 5.996, 20.848], [-7.19, 3.576, 20.884], [1.893, 3.925, 20.874], [-3.286, 1.554, 20.867], [-4.553, 4.83, 20.864], [-5.929, 7.82, 20.88], [-11.175, 5.19, 20.894], [-0.71, 2.704, 20.865], [-8.559, 6.492, 20.901]]}, "structure_relaxed_in_r2scan": {"lattice_angstrom": [[3.921, 5.545, 0.0], [-11.762, 5.545, 0.0], [-4.619, 1.503, 40.753]], "species": ["Pt", "Pt", "Pt", "Pt", "Pt", "Pt", "Pt", "Pt", "Pt", "Zn", "Zn", "Zn", "Zn", "Zn", "Zn", "Zn", "Zn", "Zn", "Pt", "Pt", "Pt", "Pt", "Pt", "Pt", "Pt", "Pt", "Ge", "Si", "Ge", "Ge", "Pt", "Si", "Si", "Ge", "Si", "Si", "Ge", "Si", "Si", "Ge", "Ge", "Ge", "Si", "Ge", "Ge", "Ge", "Si", "Si", "Si", "Ge", "Si", "Si", "Si", "Si", "Ge", "Si", "Ge", "Ge", "Ge", "Si", "Si", "Si", "Si", "Ge", "Ge", "Ge", "Ge", "Si", "Si", "Si", "Si", "Ge", "Ge", "Ge", "Ge", "Si", "Si", "Si", "Si", "Ge", "Ge", "Ge", "Ge", "Si", "Si", "Si", "Si", "Ge", "Ge", "Ge", "Ge", "Si", "Si", "Si", "Si", "Ge", "Ge", "Ge", "Ge", "Si", "Si", "Si", "Si", "Ge", "Ge", "Ge", "Ge", "Si", "Si", "Si", "Si", "Ge", "Ge", "Ge", "Ge", "Si", "Ge", "Ge", "Ge", "Ge", "Si", "Si", "Si", "Si", "Ge", "Ge", "Ge", "Si", "Si", "Ge", "Si", "Ge", "Si", "Si", "Si", "Pt", "Ge", "Ge", "Si", "Ge", "Pt", "Pt", "Pt", "Pt", "Pt", "Pt", "Pt", "Pt", "Zn", "Zn", "Zn", "Zn", "Zn", "Zn", "Zn", "Zn", "Zn", "Pt", "Pt", "Pt", "Pt", "Pt", "Pt", "Pt", "Pt", "Pt", "Zn", "Zn", "Zn", "Zn", "Zn", "Zn", "Zn", "Zn", "Zn", "Pt", "Pt", "Pt", "Pt", "Pt", "Pt", "Pt", "Pt", "Pt", "Zn", "Zn", "Zn", "Zn", "Zn", "Zn", "Zn", "Zn", "Zn"], "cartesian_positions_angstrom": [[-7.197, 8.88, -18.468], [0.669, 5.509, -18.462], [-0.554, 1.206, -18.49], [-9.754, 7.83, -18.449], [-8.507, 4.549, -18.447], [-3.29, 7.093, -18.392], [-4.581, 2.858, -18.384], [-1.946, 4.224, -18.414], [-5.939, 5.79, -18.379], [2.708, 4.623, -17.221], [-2.473, 2.066, -17.035], [-5.316, 7.919, -17.014], [-10.397, 5.619, -17.082], [-3.982, 4.972, -16.957], [0.078, 3.359, -17.007], [-1.335, 6.322, -16.846], [-7.925, 6.719, -16.909], [-6.568, 3.574, -16.793], [-7.378, 9.034, -15.6], [-8.65, 4.457, -15.511], [-0.359, 1.2, -15.548], [0.857, 5.532, -15.5], [-1.911, 4.212, -15.387], [-4.374, 2.797, -15.394], [-3.585, 6.946, -15.252], [-6.117, 5.672, -15.212], [1.932, 3.339, -15.072], [-4.006, 4.847, -14.182], [-5.611, 7.902, -14.148], [-2.219, 1.993, -14.124], [-9.657, 6.8, -13.883], [-7.4, 10.73, -13.963], [-0.602, 5.199, -13.692], [-1.78, 7.246, -13.621], [-7.786, 5.456, -13.578], [-9.75, 8.161, -11.945], [-3.898, 4.247, -11.8], [-2.056, 2.701, -11.779], [-5.844, 8.41, -11.778], [-7.878, 9.714, -11.81], [-0.008, 3.968, -11.746], [-7.779, 4.2, -11.583], [-5.839, 2.865, -11.58], [-2.006, 1.308, -9.831], [-9.801, 6.96, -9.847], [-5.859, 6.973, -9.83], [-3.901, 5.598, -9.827], [-7.836, 11.096, -9.844], [-0.014, 5.436, -9.816], [-1.91, 6.908, -9.745], [-7.832, 5.616, -9.704], [-1.983, 2.738, -7.876], [-9.8, 8.318, -7.865], [-5.869, 8.351, -7.86], [-3.91, 4.175, -7.874], [-5.858, 2.773, -7.814], [-7.842, 9.721, -7.867], [-0.016, 4.12, -7.832], [-7.816, 4.175, -7.804], [-7.833, 5.556, -5.86], [-3.916, 5.545, -5.892], [-0.0, 0.002, -5.891], [-0.006, 5.529, -5.883], [-5.872, 6.946, -5.897], [-1.953, 6.93, -5.866], [-9.797, 6.937, -5.894], [-1.97, 1.381, -5.891], [-5.881, 8.317, -3.921], [-5.881, 2.772, -3.921], [1.96, 2.772, -3.921], [-1.96, 2.772, -3.921], [-7.841, 4.158, -3.921], [-3.921, 4.158, -3.921], [-7.841, 9.703, -3.921], [0.0, 4.158, -3.921], [-7.841, 5.545, -1.96], [-3.921, 5.545, -1.96], [0.0, 0.0, -1.96], [0.0, 5.545, -1.96], [-5.881, 6.931, -1.96], [-1.96, 6.931, -1.96], [-9.802, 6.931, -1.96], [-1.96, 1.386, -1.96], [-5.881, 8.317, 0.0], [-5.881, 2.772, 0.0], [1.96, 2.772, 0.0], [-1.96, 2.772, 0.0], [-7.841, 4.158, 0.0], [-3.921, 4.158, 0.0], [-7.841, 9.703, 0.0], [0.0, 4.158, 0.0], [-7.841, 5.545, 1.96], [-3.921, 5.545, 1.96], [0.0, 0.0, 1.96], [0.0, 5.545, 1.96], [-5.881, 6.931, 1.96], [-1.96, 6.931, 1.96], [-9.802, 6.931, 1.96], [-1.96, 1.386, 1.96], [-5.881, 8.317, 3.921], [-5.881, 2.772, 3.921], [1.96, 2.772, 3.921], [-1.96, 2.772, 3.921], [-7.841, 4.158, 3.921], [-3.921, 4.158, 3.921], [-7.841, 9.703, 3.921], [0.0, 4.158, 3.921], [-7.824, 5.546, 5.864], [-3.944, 5.515, 5.909], [0.002, 0.02, 5.888], [-0.005, 5.541, 5.897], [-5.875, 6.948, 5.908], [-1.975, 6.899, 5.867], [-9.788, 6.934, 5.856], [-1.967, 1.401, 5.901], [1.956, 2.839, 7.747], [-7.798, 4.133, 7.791], [-3.971, 4.083, 7.867], [-0.01, 4.189, 7.885], [-7.832, 9.738, 7.864], [-5.87, 8.367, 7.866], [-1.962, 2.777, 7.882], [-1.979, 8.209, 7.856], [-7.808, 5.633, 9.628], [-9.753, 6.962, 9.62], [-1.977, 6.745, 9.789], [-2.007, 1.396, 9.853], [-4.024, 5.473, 9.819], [-11.74, 5.631, 9.81], [-5.869, 7.016, 9.843], [0.038, 5.386, 9.987], [-7.68, 4.468, 11.669], [-9.764, 8.212, 11.616], [-2.58, 7.966, 11.74], [-1.533, 2.402, 12.017], [0.131, 4.018, 11.922], [-4.203, 4.756, 12.164], [-7.598, 10.654, 12.177], [-5.98, 7.611, 12.229], [-0.072, 6.093, 13.115], [-8.104, 8.433, 13.255], [-5.571, 9.713, 13.286], [-6.339, 5.561, 13.439], [-3.873, 6.968, 13.441], [-5.042, 2.752, 13.553], [-2.342, 3.977, 13.588], [-10.644, 7.212, 13.541], [-1.536, 0.686, 13.632], [-8.551, 6.328, 14.817], [1.824, 3.92, 14.933], [-1.916, 6.115, 15.08], [-7.232, 3.542, 14.899], [-0.65, 2.799, 15.118], [-5.949, 7.738, 14.997], [-7.313, 10.668, 15.039], [-4.463, 4.826, 15.098], [-3.216, 1.81, 15.271], [-7.935, 8.539, 16.393], [-3.932, 6.987, 16.476], [-6.567, 5.635, 16.435], [-9.193, 4.321, 16.43], [-10.51, 7.287, 16.472], [-2.563, 3.932, 16.543], [-0.006, 4.999, 16.491], [-5.242, 2.713, 16.525], [-1.364, 0.513, 16.511], [-1.937, 6.047, 17.974], [-7.21, 3.55, 17.953], [1.881, 3.927, 17.919], [-3.286, 1.629, 17.978], [-4.568, 4.821, 17.968], [-5.939, 7.78, 17.919], [-11.168, 5.167, 17.926], [-0.694, 2.754, 17.937], [-8.546, 6.457, 17.908], [-5.233, 2.641, 19.408], [-6.566, 5.682, 19.403], [-1.351, 0.57, 19.39], [-2.628, 3.803, 19.391], [-3.941, 6.959, 19.399], [-9.195, 4.369, 19.4], [-10.514, 7.34, 19.402], [-0.035, 4.939, 19.413], [-7.909, 8.609, 19.381], [-1.961, 5.998, 20.835], [-7.193, 3.571, 20.858], [1.892, 3.927, 20.848], [-3.288, 1.567, 20.851], [-4.551, 4.831, 20.852], [-5.932, 7.82, 20.857], [-11.173, 5.18, 20.875], [-0.723, 2.714, 20.85], [-8.57, 6.489, 20.872]]}}, {"contact_face": "(001)", "contact_strains_percent": [3.0, -2.9], "area_angstrom2": 65.2, "formula": "Ge39Pt39Si42Zn33", "electron_barrier_eV": 0.79, "hole_barrier_eV": 0.24, "interface_energy_J_per_m2": 0.35, "k_mesh": [6, 2, 1], "largest_force_eV_per_angstrom": 0.076, "relaxation_settled": true, "thickest_mixed_layer_angstrom": 0.2, "contact_atoms": 72, "contact_atoms_over_3.6_angstrom_from_the_semiconductors": 47, "structure_from_the_learned_potential": {"lattice_angstrom": [[0.0, 5.545, 0.0], [-11.762, 0.0, 0.0], [5.783, -2.609, 42.457]], "species": ["Zn", "Zn", "Zn", "Zn", "Zn", "Zn", "Zn", "Zn", "Pt", "Pt", "Pt", "Pt", "Pt", "Pt", "Pt", "Ge", "Si", "Ge", "Si", "Si", "Si", "Ge", "Ge", "Ge", "Si", "Si", "Ge", "Si", "Ge", "Si", "Si", "Ge", "Si", "Si", "Si", "Ge", "Ge", "Ge", "Si", "Si", "Si", "Ge", "Ge", "Ge", "Si", "Si", "Si", "Ge", "Ge", "Ge", "Si", "Si", "Si", "Ge", "Ge", "Ge", "Si", "Si", "Si", "Ge", "Ge", "Ge", "Si", "Si", "Si", "Ge", "Ge", "Ge", "Si", "Si", "Si", "Ge", "Ge", "Ge", "Ge", "Ge", "Ge", "Si", "Si", "Si", "Si", "Si", "Si", "Ge", "Ge", "Ge", "Ge", "Ge", "Si", "Ge", "Si", "Si", "Si", "Si", "Si", "Zn", "Pt", "Pt", "Ge", "Pt", "Pt", "Pt", "Pt", "Pt", "Pt", "Zn", "Zn", "Zn", "Zn", "Zn", "Zn", "Zn", "Zn", "Pt", "Pt", "Pt", "Pt", "Pt", "Pt", "Pt", "Pt", "Zn", "Zn", "Zn", "Zn", "Zn", "Zn", "Zn", "Zn", "Pt", "Pt", "Pt", "Pt", "Pt", "Pt", "Pt", "Pt", "Zn", "Zn", "Zn", "Zn", "Zn", "Zn", "Zn", "Zn", "Pt", "Pt", "Pt", "Pt", "Pt", "Pt", "Pt", "Pt"], "cartesian_positions_angstrom": [[-7.74, 5.156, -15.178], [-10.766, 2.421, -15.061], [-4.724, 2.411, -15.073], [-7.731, 2.435, -15.085], [-4.725, 5.156, -15.04], [-1.878, 2.427, -14.985], [-1.821, 5.212, -14.923], [-10.818, 5.178, -14.943], [-6.285, 0.992, -13.479], [-9.236, 1.011, -13.426], [-9.233, 3.784, -13.412], [-6.146, 3.782, -13.311], [-3.313, 1.018, -13.206], [-0.423, 1.253, -13.164], [-0.204, 4.144, -12.094], [-7.75, 5.103, -12.0], [-5.008, 2.243, -11.937], [-3.743, 4.457, -11.888], [-10.432, 2.404, -11.896], [-2.014, 2.598, -11.829], [-0.08, 5.374, -10.058], [-1.952, 1.353, -9.763], [-9.936, 1.359, -9.792], [-5.752, 1.437, -9.754], [-7.828, 0.202, -9.737], [-3.888, 5.485, -9.706], [-0.028, 4.182, -7.923], [-9.854, 2.788, -7.88], [-7.851, 4.164, -7.897], [-1.919, 2.726, -7.819], [-5.853, 2.818, -7.826], [-3.864, 4.12, -7.768], [0.01, -0.018, -5.917], [-7.855, -0.008, -5.903], [-3.913, 0.014, -5.861], [-1.937, 1.371, -5.857], [-9.805, 1.402, -5.901], [-5.891, 1.386, -5.889], [-9.802, 2.772, -3.921], [-5.881, 2.772, -3.921], [-1.96, 2.772, -3.921], [0.0, 4.158, -3.921], [-7.841, 4.158, -3.921], [-3.921, 4.158, -3.921], [-7.841, 0.0, -1.96], [-3.921, 0.0, -1.96], [0.0, 0.0, -1.96], [-9.802, 1.386, -1.96], [-5.881, 1.386, -1.96], [-1.96, 1.386, -1.96], [-5.881, 2.772, 0.0], [-1.96, 2.772, 0.0], [-9.802, 2.772, 0.0], [-7.841, 4.158, 0.0], [-3.921, 4.158, 0.0], [0.0, 4.158, 0.0], [-3.921, 0.0, 1.96], [0.0, 0.0, 1.96], [-7.841, 0.0, 1.96], [-5.881, 1.386, 1.96], [-1.96, 1.386, 1.96], [-9.802, 1.386, 1.96], [-1.96, 2.772, 3.921], [-9.802, 2.772, 3.921], [-5.881, 2.772, 3.921], [-3.921, 4.158, 3.921], [0.0, 4.158, 3.921], [-7.841, 4.158, 3.921], [-0.006, -0.004, 5.885], [-7.844, 0.006, 5.872], [-3.922, -0.004, 5.886], [-1.962, 1.389, 5.893], [-9.808, 1.387, 5.891], [-5.878, 1.387, 5.892], [-7.845, 4.147, 7.812], [-11.762, 4.156, 7.849], [-3.929, 4.156, 7.851], [-9.803, 2.765, 7.865], [-5.89, 2.765, 7.867], [-1.966, 2.763, 7.875], [-7.85, 5.521, 9.763], [-11.72, 5.567, 9.795], [-3.98, 5.567, 9.798], [-1.968, 1.348, 9.842], [-5.928, 1.398, 9.846], [-9.769, 1.399, 9.844], [-11.681, 4.126, 11.677], [-4.016, 4.125, 11.68], [-1.968, 2.9, 11.682], [-7.846, 4.18, 11.718], [-9.779, 2.64, 11.926], [-5.918, 2.638, 11.928], [-7.848, 5.601, 13.731], [-11.26, 5.106, 13.811], [-4.436, 5.106, 13.815], [-7.849, 2.764, 14.006], [-9.876, 1.415, 13.958], [-5.821, 1.416, 13.961], [-1.966, 2.424, 13.998], [-6.302, 4.293, 15.225], [-9.397, 4.294, 15.228], [-0.499, 1.081, 15.4], [-3.432, 1.08, 15.403], [-3.409, 3.849, 15.492], [-0.522, 3.849, 15.49], [-5.044, 2.54, 16.965], [-10.653, 2.541, 16.97], [-7.849, 2.716, 16.959], [-7.85, 5.422, 17.034], [-1.964, 5.318, 17.169], [-4.937, 5.363, 17.141], [-10.757, 5.364, 17.143], [-1.965, 2.488, 17.236], [-3.467, 3.934, 18.801], [-0.46, 3.935, 18.802], [-9.307, 3.977, 18.782], [-6.386, 3.976, 18.777], [-3.493, 1.178, 18.815], [-0.434, 1.178, 18.815], [-9.27, 1.227, 18.716], [-6.422, 1.227, 18.711], [-4.934, 5.35, 20.524], [-1.961, 5.338, 20.504], [-10.76, 5.351, 20.53], [-7.843, 5.363, 20.51], [-4.932, 2.576, 20.53], [-1.96, 2.565, 20.527], [-10.762, 2.576, 20.536], [-7.843, 2.592, 20.525], [-3.432, 3.96, 22.245], [-0.496, 3.96, 22.26], [-9.307, 3.968, 22.249], [-6.375, 3.968, 22.253], [-3.434, 1.184, 22.24], [-0.492, 1.182, 22.252], [-9.303, 1.192, 22.247], [-6.381, 1.192, 22.247], [-4.918, 5.359, 23.974], [-1.978, 5.354, 23.993], [-10.753, 5.351, 23.975], [-7.84, 5.355, 23.98], [-4.915, 2.569, 23.973], [-1.974, 2.564, 23.983], [-10.761, 2.573, 23.972], [-7.84, 2.578, 23.969], [-3.466, 3.958, 25.696], [-0.473, 3.958, 25.68], [-9.285, 3.954, 25.713], [-6.379, 3.962, 25.698], [-3.491, 1.188, 25.728], [-0.442, 1.181, 25.688], [-9.258, 1.198, 25.768], [-6.414, 1.202, 25.776]]}, "structure_relaxed_in_r2scan": {"lattice_angstrom": [[0.0, 5.545, 0.0], [-11.762, 0.0, 0.0], [5.763, -2.606, 42.397]], "species": ["Zn", "Zn", "Zn", "Zn", "Zn", "Zn", "Zn", "Zn", "Pt", "Pt", "Pt", "Pt", "Pt", "Pt", "Pt", "Ge", "Si", "Ge", "Si", "Si", "Si", "Ge", "Ge", "Ge", "Si", "Si", "Ge", "Si", "Ge", "Si", "Si", "Ge", "Si", "Si", "Si", "Ge", "Ge", "Ge", "Si", "Si", "Si", "Ge", "Ge", "Ge", "Si", "Si", "Si", "Ge", "Ge", "Ge", "Si", "Si", "Si", "Ge", "Ge", "Ge", "Si", "Si", "Si", "Ge", "Ge", "Ge", "Si", "Si", "Si", "Ge", "Ge", "Ge", "Si", "Si", "Si", "Ge", "Ge", "Ge", "Ge", "Ge", "Ge", "Si", "Si", "Si", "Si", "Si", "Si", "Ge", "Ge", "Ge", "Ge", "Ge", "Si", "Ge", "Si", "Si", "Si", "Si", "Si", "Zn", "Pt", "Pt", "Ge", "Pt", "Pt", "Pt", "Pt", "Pt", "Pt", "Zn", "Zn", "Zn", "Zn", "Zn", "Zn", "Zn", "Zn", "Pt", "Pt", "Pt", "Pt", "Pt", "Pt", "Pt", "Pt", "Zn", "Zn", "Zn", "Zn", "Zn", "Zn", "Zn", "Zn", "Pt", "Pt", "Pt", "Pt", "Pt", "Pt", "Pt", "Pt", "Zn", "Zn", "Zn", "Zn", "Zn", "Zn", "Zn", "Zn", "Pt", "Pt", "Pt", "Pt", "Pt", "Pt", "Pt", "Pt"], "cartesian_positions_angstrom": [[-7.702, 5.149, -15.163], [-10.76, 2.422, -15.058], [-4.715, 2.425, -15.073], [-7.7, 2.458, -15.05], [-4.711, 5.154, -15.047], [-1.859, 2.427, -14.979], [-1.805, 5.204, -14.908], [-10.825, 5.177, -14.906], [-6.266, 1.017, -13.468], [-9.216, 1.024, -13.438], [-9.223, 3.796, -13.412], [-6.082, 3.819, -13.264], [-3.332, 1.016, -13.24], [-0.423, 1.272, -13.142], [-0.264, 4.08, -12.058], [-7.75, 5.116, -12.012], [-5.003, 2.245, -11.899], [-3.799, 4.454, -11.886], [-10.388, 2.421, -11.911], [-2.081, 2.568, -11.809], [-0.093, 5.375, -10.054], [-1.978, 1.338, -9.748], [-9.943, 1.367, -9.792], [-5.759, 1.437, -9.739], [-7.837, 0.186, -9.735], [-3.912, 5.485, -9.696], [-0.036, 4.184, -7.923], [-9.861, 2.787, -7.863], [-7.861, 4.158, -7.892], [-1.929, 2.726, -7.805], [-5.863, 2.814, -7.81], [-3.877, 4.113, -7.772], [0.003, -0.014, -5.912], [-7.86, -0.009, -5.901], [-3.916, 0.01, -5.865], [-1.945, 1.37, -5.851], [-9.81, 1.398, -5.894], [-5.898, 1.38, -5.883], [-9.802, 2.772, -3.921], [-5.881, 2.772, -3.921], [-1.96, 2.772, -3.921], [0.0, 4.158, -3.921], [-7.841, 4.158, -3.921], [-3.921, 4.158, -3.921], [-7.841, 0.0, -1.96], [-3.921, 0.0, -1.96], [0.0, 0.0, -1.96], [-9.802, 1.386, -1.96], [-5.881, 1.386, -1.96], [-1.96, 1.386, -1.96], [-5.881, 2.772, 0.0], [-1.96, 2.772, 0.0], [-9.802, 2.772, 0.0], [-7.841, 4.158, 0.0], [-3.921, 4.158, 0.0], [0.0, 4.158, 0.0], [-3.921, 0.0, 1.96], [0.0, 0.0, 1.96], [-7.841, 0.0, 1.96], [-5.881, 1.386, 1.96], [-1.96, 1.386, 1.96], [-9.802, 1.386, 1.96], [-1.96, 2.772, 3.921], [-9.802, 2.772, 3.921], [-5.881, 2.772, 3.921], [-3.921, 4.158, 3.921], [0.0, 4.158, 3.921], [-7.841, 4.158, 3.921], [-0.007, -0.004, 5.882], [-7.843, 0.01, 5.863], [-3.917, -0.005, 5.884], [-1.962, 1.393, 5.899], [-9.81, 1.386, 5.886], [-5.875, 1.386, 5.887], [-7.843, 4.144, 7.789], [-11.765, 4.16, 7.848], [-3.922, 4.159, 7.85], [-9.803, 2.771, 7.85], [-5.884, 2.77, 7.852], [-1.962, 2.763, 7.886], [-7.845, 5.522, 9.726], [-11.714, 5.559, 9.798], [-3.974, 5.558, 9.801], [-1.963, 1.343, 9.859], [-5.924, 1.401, 9.83], [-9.765, 1.402, 9.826], [-11.675, 4.122, 11.696], [-4.013, 4.122, 11.699], [-1.962, 2.882, 11.712], [-7.843, 4.172, 11.685], [-9.769, 2.636, 11.897], [-5.918, 2.636, 11.9], [-7.843, 5.595, 13.68], [-11.301, 5.11, 13.833], [-4.391, 5.111, 13.837], [-7.845, 2.785, 14.018], [-9.831, 1.357, 13.896], [-5.857, 1.363, 13.902], [-1.956, 2.412, 14.046], [-6.307, 4.315, 15.264], [-9.383, 4.311, 15.264], [-0.457, 1.088, 15.418], [-3.471, 1.094, 15.41], [-3.412, 3.858, 15.516], [-0.515, 3.858, 15.513], [-5.05, 2.544, 16.988], [-10.641, 2.542, 16.988], [-7.844, 2.723, 16.97], [-7.849, 5.447, 17.071], [-1.966, 5.336, 17.16], [-4.927, 5.366, 17.186], [-10.756, 5.368, 17.186], [-1.961, 2.481, 17.252], [-3.458, 3.936, 18.805], [-0.461, 3.938, 18.8], [-9.298, 3.979, 18.788], [-6.393, 3.982, 18.786], [-3.479, 1.179, 18.828], [-0.444, 1.176, 18.828], [-9.274, 1.235, 18.753], [-6.42, 1.234, 18.745], [-4.922, 5.352, 20.52], [-1.96, 5.336, 20.507], [-10.765, 5.352, 20.532], [-7.844, 5.359, 20.522], [-4.916, 2.579, 20.526], [-1.957, 2.57, 20.533], [-10.781, 2.578, 20.535], [-7.838, 2.597, 20.528], [-3.435, 3.966, 22.235], [-0.497, 3.968, 22.249], [-9.313, 3.965, 22.231], [-6.365, 3.967, 22.235], [-3.429, 1.188, 22.234], [-0.501, 1.186, 22.248], [-9.307, 1.196, 22.238], [-6.371, 1.193, 22.236], [-4.908, 5.357, 23.952], [-1.988, 5.35, 23.975], [-10.753, 5.347, 23.947], [-7.838, 5.347, 23.946], [-4.899, 2.574, 23.952], [-1.981, 2.572, 23.961], [-10.773, 2.581, 23.945], [-7.835, 2.588, 23.932], [-3.471, 3.96, 25.692], [-0.474, 3.965, 25.654], [-9.277, 3.957, 25.685], [-6.384, 3.959, 25.667], [-3.487, 1.193, 25.7], [-0.448, 1.183, 25.64], [-9.259, 1.201, 25.706], [-6.413, 1.209, 25.725]]}}], "notes_on_the_results": {"notes": ["the chemical potentials given are in the middle of the range that the two crystals allow; the search could add or remove atoms at those, as if from a reservoir, and the interface energy includes what that gained; had the two crystals been their only source, with pure elements left over, the same cells would give about 0.9 J/m², or less if those elements reacted in turn"]}, "run_times": ["structure search with the learned potential PET-MAD, 2 runs (153 to 193 atoms): 694 to 1,008 s each on 16 vCPUs (AMD EPYC).", "r²SCAN relaxation in our DFT code, 2 runs (153 to 193 atoms): 125 to 388 s each on 16 vCPUs (AMD EPYC, Intel Xeon).", "r²SCAN single point in our DFT code (193 atoms): 218 s on 60 vCPUs (AMD EPYC).", "r²SCAN single point in our DFT code (153 atoms): 177 s on 16 vCPUs (AMD EPYC)."]}